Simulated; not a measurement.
{"formula": "Eu4Os6O19", "space_group": "I23", "property": "electric field gradients and quadrupole couplings", "method": {"name": "r²SCAN", "program": "dft", "known_error": "These runs use the DFT code's usual PAW data, as the ground state did."}, "notes": ["The gradients are for atoms at rest. Vzz is the tensor's principal value of largest size. A coupling is the size of eQVzz/h, for the isotope's tabulated quadrupole moment Q (Stone, IAEA, INDC(NDS)-0833, 2021). A site's number counts its element's sites in the structure's order.", "Spin–orbit coupling is left out, which can move the gradients at and beside Eu and Os. In our tests it moved some heavy elements' by next to nothing, and Bi's in Bi₂Se₃ by over half.", "We haven't compared a gradient at Os with measurement, so the known error doesn't cover it.", "The gradients are those of the magnetic state, whose order, uneven filling of the orbitals or slight distortion can give a site a gradient or an asymmetry that the structure's symmetry forbids. Where it makes a site's atoms differ, the largest is given. An NQR line leaves out the hyperfine field of that order, which would split it.", "The gradient at Os depends on how its open d shell is filled, which spin–orbit coupling, left out here, can change. In our tests on four salts of Fe with nearly degenerate d orbitals, the splittings were mostly 1.6 to 3 times too large.", "The remaining notes are on the crystal's structure and ground state.", "r²SCAN can make the volume of a compound of divalent Eu 5% too small. It also binds trivalent Eu too weakly, by about 0.6 eV for each Eu atom beyond its usual error, in our test against measurement.", "The magnetic orders were compared without spin–orbit coupling, which is strong on Os, and can change which is lowest.", "r²SCAN can give a metal moments that are too large, or that the real one lacks, and can choose the wrong order."], "caution": "Some of these results are doubtful; see the notes after them.", "values": {"sites": {"Eu": {"Vzz_1e21_V_per_m2": null}, "Os": {"Vzz_1e21_V_per_m2": 19.6, "asymmetry": 0.46, "Vzz_axis": "along ⟨100⟩", "isotope": "189Os", "quadrupole_coupling_size_MHz": 408, "highest_NQR_line_MHz": 211}, "O1": {"Vzz_1e21_V_per_m2": 0.0}, "O2": {"Vzz_1e21_V_per_m2": -8.88, "asymmetry": 0.16, "isotope": "17O", "quadrupole_coupling_size_MHz": 5.5, "highest_NQR_line_MHz": 1.64}, "O3": {"Vzz_1e21_V_per_m2": 7.49, "asymmetry": 0.32, "isotope": "17O", "quadrupole_coupling_size_MHz": 4.64, "highest_NQR_line_MHz": 1.37}}}, "structure": {"cell": {"a": 9.049}, "sites": [["Eu", "8c", 0.1516, 0.1516, 0.1516], ["Os", "12e", 0.3635, 0.5, 0], ["O", "2a", 0, 0, 0], ["O", "12d", 0.3256, 0, 0], ["O", "24f", -0.0044, 0.3465, 0.2848]], "relaxed_in": "r²SCAN", "starting_structure": "a guess, made by putting other elements into another crystal's structure, and relaxing or resizing it with learned potentials"}, "ground_state": {"method": "r²SCAN", "program": "dft", "energy_above_hull_meV_per_atom": 0, "magnetic_order": "antiferromagnetic", "kind_of_order_is_decided_in_this_method": false}, "notes_on_the_results": {"notes": ["In 10²¹ V/m², Vzz comes out as +0.21 (asymmetry 0.00) at Eu. That isn't given as a value, since the f shell isn't half full, and this calculation can't be relied on for which of its orbitals are filled.", "By Löwdin's projections in the DFT code, Os's d orbitals hold 5.89 electrons, and dxy + dx²−y² − (dxz + dyz)/2 − dz² is +0.30, with z along the axis of Vzz. These counts move charge from anions to cations, so they compare only between sites with like neighbours, and to about 0.03 electron. A positive imbalance makes Vzz more positive, but uneven p orbitals, which aren't counted, often outweigh it.", "At O2 and O3, a coarser mesh of k-points may change the gradient by up to a quarter, or by 0.04 × 10²¹ V/m² where it is small.", "The remaining notes are on the crystal's structure and ground state.", "Its Eu has a moment of about 6 μB, which marks it as trivalent, or nearly so. The real trivalent ion has no moment in its ground state, since its orbital moment, which is left out here, cancels its spin. r²SCAN also puts its one empty majority-spin 4f level at or just above the Fermi level, which closes any real gap or makes it far too narrow.", "r²SCAN puts europium's filled 4f states too high, which often closes a gap. In that functional the crystal's electrons nearly fill whole bands, so the real one may well be a semiconductor."]}, "run_times": {"this_property": ["r²SCAN single point with electric field gradients (58 atoms, 128 k-points, spin-polarised): 3.0 min on 16 vCPUs (Intel Xeon).", "r²SCAN single point with electric field gradients on a coarser k-mesh as a check (58 atoms, 5×5×5 k-mesh, spin-polarised): 3.2 min on 16 vCPUs (Intel Xeon).", "r²SCAN single point (58 atoms, 128 k-points, spin-polarised): 3.6 min on 16 vCPUs (Intel Xeon).", "Together these used 2.6 vCPU-hours."]}}